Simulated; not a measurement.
{"formula": "Hg3CdSe4", "space_group": "Pmn2_1", "property": "Seebeck coefficient against doping and temperature", "of": {"carriers": "electrons"}, "method": {"name": "Boltzmann equation at a constant relaxation time, on HSE06's bands with spin–orbit coupling, as our own script fitted them to its levels and r²SCAN's", "program": "The DFT code and BoltzTraP2 26.3.1", "known_error": "In our tests on five undoped semimetals at 300 K, it had the wrong sign in two, and missed the measured coefficients by 8 to 79 μV/K, while it gave another, Fe₂VAl, a false gap of about 1 eV. In later tests with the DFT code on ScAs and WSi₂, whose bands overlap by over 1 eV, it had the right signs, and missed their small coefficients by up to 7 μV/K. In our tests on 16 doped crystals with gaps under 1 eV in r²SCAN, it missed 66 measured coefficients by 20 μV/K in the median, and nine in ten by under 70."}, "notes": ["BoltzTraP2 interpolated the bands from 85 k-points that symmetry leaves distinct, and misses further points near the edges by about 11 meV.", "The undoped values hang on the gap, and the coefficient above all on the assumption that electrons and holes have the same relaxation time. At 300 K they hold only for a perfect crystal, since a real one's defects can outnumber so few carriers.", "Each mass is that of one parabolic band with as many electrons and the same conductivity or Seebeck coefficient. Those are of the electrons alone, and count the undoped crystal's own among them.", "The values without an axis are for grains of all orientations side by side.", "While one sign of carrier conducts, the coefficient depends on how the relaxation time changes with energy, and not on its length. The second set of values has scattering in proportion to the density of states, which in doped crystals missed measurements by more, nearly always falling short, and sometimes had the wrong sign.", "Doping only moves the Fermi level in the static crystal's bands, which is crude at 10²¹ per cm³. Phonon drag and polarons are left out, and whether the crystal can be so doped or so heated isn't calculated."], "caution": "Some of these results are doubtful; see the notes after them.", "values": {"net_doping_per_cm3": [1e+18, 1e+19, 1e+20, 1e+21], "seebeck_coefficient_microvolt_per_K": {"300 K": [-98, -37, null, null], "600 K": [-154, -73, null, null], "900 K": [-133, -106, null, null]}, "seebeck_coefficient_with_scattering_by_density_of_states_microvolt_per_K": {"300 K": [-42, -2, null, null], "600 K": [-87, -9, null, null], "900 K": [-79, -24, null, null]}, "seebeck_coefficient_by_axis_microvolt_per_K": {"a": {"300 K": [-97, -36, null, null], "600 K": [-153, -72, null, null], "900 K": [-131, -105, null, null]}, "b": {"300 K": [-98, -36, null, null], "600 K": [-153, -72, null, null], "900 K": [-130, -105, null, null]}, "c": {"300 K": [-98, -38, null, null], "600 K": [-157, -76, null, null], "900 K": [-137, -110, null, null]}}, "conductivity_over_relaxation_time_1e18_per_ohm_m_s": {"300 K": [0.61, 3.4, null, null], "600 K": [0.64, 3.2, null, null], "900 K": [1.2, 3.1, null, null]}, "conductivity_over_relaxation_time_by_axis_1e18_per_ohm_m_s": {"a": {"300 K": [0.62, 3.3, null, null], "600 K": [0.64, 3.2, null, null], "900 K": [1.2, 3.1, null, null]}, "b": {"300 K": [0.61, 3.3, null, null], "600 K": [0.64, 3.2, null, null], "900 K": [1.2, 3.1, null, null]}, "c": {"300 K": [0.6, 3.4, null, null], "600 K": [0.63, 3.3, null, null], "900 K": [1.2, 3.2, null, null]}}, "undoped_seebeck_coefficient_microvolt_per_K": {"300 K": -304, "600 K": -164, "900 K": -128}, "undoped_seebeck_coefficient_with_scattering_by_density_of_states_microvolt_per_K": {"300 K": -296, "600 K": -133, "900 K": -89}, "undoped_seebeck_coefficient_by_axis_microvolt_per_K": {"a": {"300 K": -302, "600 K": -162, "900 K": -126}, "b": {"300 K": -298, "600 K": -161, "900 K": -124}, "c": {"300 K": -313, "600 K": -169, "900 K": -132}}, "undoped_conductivity_over_relaxation_time_1e18_per_ohm_m_s": {"300 K": 0.022, "600 K": 0.36, "900 K": 1.1}, "undoped_conductivity_over_relaxation_time_by_axis_1e18_per_ohm_m_s": {"a": {"300 K": 0.022, "600 K": 0.36, "900 K": 1.1}, "b": {"300 K": 0.022, "600 K": 0.36, "900 K": 1.1}, "c": {"300 K": 0.021, "600 K": 0.36, "900 K": 1.1}}, "undoped_carriers_of_each_sign_per_cm3": {"300 K": 2.7e+16, "600 K": 6.3e+17, "900 K": 2.5e+18}, "fermi_level_above_the_conduction_band_bottom_eV": {"300 K": [0.09, 0.31, null, null], "600 K": [0.08, 0.3, null, null], "900 K": [0.11, 0.27, null, null]}, "conductivity_mass_in_electron_masses": {"300 K": [0.046, 0.084, null, null], "600 K": [0.056, 0.087, null, null], "900 K": [0.073, 0.093, null, null]}, "seebeck_mass_in_electron_masses": {"300 K": [0.035, 0.057, null, null], "600 K": [0.041, 0.059, null, null], "900 K": [0.05, 0.062, null, null]}, "highest_power_factor_over_relaxation_time_1e10_W_per_m_K2_s": {"300 K": 0.62, "600 K": 1.8, "900 K": 3.7}, "doping_at_that_power_factor_per_cm3": {"300 K": 5e+17, "600 K": 4e+18, "900 K": 3e+19}, "seebeck_coefficient_at_that_power_factor_microvolt_per_K": {"300 K": -135, "600 K": -101, "900 K": -78}, "with_a_coefficient_of_at_least_100_microvolt_per_K": {"highest_power_factor_over_relaxation_time_1e10_W_per_m_K2_s": {"900 K": 3.6}, "doping_at_that_power_factor_per_cm3": {"900 K": 1e+19}, "seebeck_coefficient_at_that_power_factor_microvolt_per_K": {"900 K": -100}}, "gap_of_these_bands_eV": 0.21}, "structure": {"cell": {"a": 8.668, "b": 7.508, "c": 7.099}, "sites": [["Hg", "2a", 0, 0.1659, 0], ["Hg", "4b", 0.2498, 0.333, 0.4986], ["Cd", "2a", 0, 0.8332, 0.5004], ["Se", "2a", 0, 0.1648, 0.6243], ["Se", "2a", 0, 0.8325, 0.1273], ["Se", "4b", 0.249, 0.6671, 0.6234]], "relaxed_in": "r²SCAN+rVV10", "starting_structure": "a calculated one from the Alexandria database"}, "ground_state": {"method": "r²SCAN+rVV10", "program": "dft", "energy_above_hull_meV_per_atom": 25, "magnetic_order": "none"}, "notes_on_the_results": {"notes": ["The bands are r²SCAN's, corrected by a fit to HSE06's own levels at 47 k-points. Near the edges the fit misses a point that is left out of it by about 19 meV, on average.", "The bands have a gap of 0.21 eV, against next to no gap or overlap in r²SCAN with spin–orbit coupling. HSE06 was made self-consistent on a thin k-mesh, which can widen a narrow gap by about 0.05 eV.", "Within 0.3 eV of their bottom, the conduction bands have minima at Γ (one valley). Near the valence band's top the fit misses one of HSE06's own levels by 127 meV.", "If the real crystal has a gap, even HSE06 may leave it too narrow or closed, since the structure was relaxed without one, which can move the bonds that set it.", "The undoped crystal's own electrons and holes change the coefficient by 10 μV/K or more up to 10¹⁸ per cm³ at 600 K and up to 10¹⁸ at 900 K, and the second set's often at heavier doping and lower temperature too. Those values hang on the gap, and on giving electrons and holes the same relaxation time.", "A null Seebeck coefficient at one doping is where the Fermi level would lie over 0.5 eV beyond the gap, which wasn't calculated.", "The highest power factor is sought among the dopings of 10¹⁷ to 10²¹ per cm³ that give the coefficient the carriers' own sign, and leave the Fermi level within 0.5 eV of the gap. At 900 K its coefficient is under 100 μV/K in size, so the carriers' own conduction of heat would leave a poor thermoelectric.", "The remaining notes are on the crystal's structure and ground state.", "The ground state's bands, in r²SCAN+rVV10, touch or overlap only slightly, and that functional can close a real gap."]}, "run_times": {"this_property": ["r²SCAN single point (16 atoms, 24 k-points): 15 s on 4 vCPUs (Intel Xeon 6975P-C).", "r²SCAN single point (16 atoms, 200 k-points): 1.9 min on 4 vCPUs (Intel Xeon 6975P-C).", "r²SCAN single point with band energies, 2 runs (16 atoms, 96 k-points): 83 s (bands at 4 k-points) and 3.4 min (bands at 116 k-points) on 4 vCPUs (Intel Xeon).", "r²SCAN+SOC single point with band energies, 6 runs (16 atoms, 120 k-points): from 69 s (bands at 5 k-points) to 1.9 min (bands at 25 k-points) on 16 vCPUs (AMD EPYC), summing to 9.9 min.", "Gaussian-process model of a hybrid's correction to the bands, 4 runs: 1 to 2 s each on 4 vCPUs (AMD EPYC), summing to 5 s.", "HSE06+SOC single point with band energies, 7 runs (16 atoms, 8 k-points, bands at 6 k-points, light settings): 2.3 to 3.3 min each on 32 vCPUs (AMD EPYC), summing to 21 min.", "BoltzTraP2, band interpolation and Boltzmann transport (16 atoms, 14 bands, 85 irreducible k-points): 6 s on 4 vCPUs (AMD EPYC).", "BoltzTraP2, band interpolation and search for valleys (16 atoms, 14 bands, 85 irreducible k-points): 5 s on 4 vCPUs (AMD EPYC).", "Together these used 14 vCPU-hours."]}}